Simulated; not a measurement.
{"formula": "C38H32O4Si4", "space_group": "P-1", "property": "electric field gradients and quadrupole couplings", "method": {"name": "r²SCAN+rVV10", "program": "dft", "known_error": "In our tests on 74 crystals, 83 quadrupole couplings of various elements lay typically 10% from the measured ones, and within 25% four times in five, though small ones can be far off."}, "notes": ["The gradients are for atoms at rest. Vzz is the tensor's principal value of largest size. A coupling is the size of eQVzz/h, for the isotope's tabulated quadrupole moment Q (Stone, IAEA, INDC(NDS)-0833, 2021). A site's number counts its element's sites in the structure's order.", "Our tests had no ²H. Where water or a CH₃, NH₃ or NH₄ group turns, a measured coupling is an average, and can be far smaller.", "The remaining notes are on the crystal's structure and ground state.", "In a crystal of molecules, the gap in r²SCAN+rVV10 was typically 35 to 45% narrower than by G₀W₀ in our tests."], "structure": {"cell": {"a": 8.569, "b": 8.6, "c": 10.785, "alpha": 89.5, "beta": 81.22, "gamma": 78.24}, "sites": [["H", "2i", -0.0094, 0.5188, 0.296], ["H", "2i", 0.0253, 0.6945, 0.8936], ["H", "2i", 0.2074, 0.3441, 0.0255], ["H", "2i", 0.2445, 0.5843, 0.1919], ["H", "2i", 0.258, 0.4936, 0.5093], ["H", "2i", 0.2557, 0.0763, 0.4135], ["H", "2i", 0.2776, 0.7765, 0.8101], ["H", "2i", 0.2784, 0.5647, 0.6576], ["H", "2i", 0.2898, 0.9897, 0.1647], ["H", "2i", 0.3756, 0.6382, 0.5203], ["H", "2i", 0.3919, 0.164, 0.5819], ["H", "2i", 0.413, 0.9211, 0.9445], ["H", "2i", 0.4302, 0.7216, 0.3009], ["H", "2i", 0.4749, 0.3706, 0.9197], ["H", "2i", 0.5039, 0.3985, 0.1994], ["H", "2i", 0.5091, 0.1432, 0.3101], ["Si", "2i", 0.0382, 0.0947, 0.6866], ["Si", "2i", 0.0869, 0.7601, 0.5584], ["C", "2i", 0.0108, 0.7978, 0.0779], ["C", "2i", 0.0823, 0.7577, 0.9545], ["C", "2i", 0.0859, 0.882, 0.1551], ["C", "2i", 0.1035, 0.4354, 0.2994], ["C", "2i", 0.1034, 0.293, 0.3632], ["C", "2i", 0.1461, 0.2369, 0.864], ["C", "2i", 0.1972, 0.1872, 0.7372], ["C", "2i", 0.2263, 0.8028, 0.9075], ["C", "2i", 0.231, 0.9245, 0.1067], ["C", "2i", 0.2469, 0.473, 0.2405], ["C", "2i", 0.2452, 0.3057, 0.9282], ["C", "2i", 0.2519, 0.1887, 0.3657], ["C", "2i", 0.2653, 0.5996, 0.5613], ["C", "2i", 0.3011, 0.8857, 0.9827], ["C", "2i", 0.3498, 0.2027, 0.679], ["C", "2i", 0.3926, 0.3684, 0.2448], ["C", "2i", 0.3955, 0.2257, 0.3072], ["C", "2i", 0.3966, 0.3208, 0.8681], ["C", "2i", 0.4503, 0.2682, 0.7443], ["O", "2i", 0.0667, 0.8094, 0.4142], ["O", "2i", 0.1161, 0.9161, 0.6307]], "relaxed_in": "r²SCAN+rVV10", "starting_structure": "a measured one from the Crystallography Open Database"}, "values": {"sites": {"H1": {"Vzz_1e21_V_per_m2": 2.81, "asymmetry": 0.07, "isotope": "2H", "quadrupole_coupling_size_MHz": 0.194, "highest_NQR_line_MHz": 0.149}, "H2": {"Vzz_1e21_V_per_m2": 2.87, "asymmetry": 0.07, "isotope": "2H", "quadrupole_coupling_size_MHz": 0.198, "highest_NQR_line_MHz": 0.152}, "H3": {"Vzz_1e21_V_per_m2": 2.86, "asymmetry": 0.07, "isotope": "2H", "quadrupole_coupling_size_MHz": 0.198, "highest_NQR_line_MHz": 0.152}, "H4": {"Vzz_1e21_V_per_m2": 2.83, "asymmetry": 0.06, "isotope": "2H", "quadrupole_coupling_size_MHz": 0.196, "highest_NQR_line_MHz": 0.15}, "H5": {"Vzz_1e21_V_per_m2": 2.84, "asymmetry": 0.02, "isotope": "2H", "quadrupole_coupling_size_MHz": 0.196, "highest_NQR_line_MHz": 0.148}, "H6": {"Vzz_1e21_V_per_m2": 2.8, "asymmetry": 0.07, "isotope": "2H", "quadrupole_coupling_size_MHz": 0.193, "highest_NQR_line_MHz": 0.148}, "H7": {"Vzz_1e21_V_per_m2": 2.91, "asymmetry": 0.06, "isotope": "2H", "quadrupole_coupling_size_MHz": 0.201, "highest_NQR_line_MHz": 0.154}, "H8": {"Vzz_1e21_V_per_m2": 2.84, "asymmetry": 0.03, "isotope": "2H", "quadrupole_coupling_size_MHz": 0.196, "highest_NQR_line_MHz": 0.149}, "H9": {"Vzz_1e21_V_per_m2": 2.85, "asymmetry": 0.07, "isotope": "2H", "quadrupole_coupling_size_MHz": 0.197, "highest_NQR_line_MHz": 0.151}, "H10": {"Vzz_1e21_V_per_m2": 2.86, "asymmetry": 0.02, "isotope": "2H", "quadrupole_coupling_size_MHz": 0.197, "highest_NQR_line_MHz": 0.149}, "H11": {"Vzz_1e21_V_per_m2": 2.87, "asymmetry": 0.06, "isotope": "2H", "quadrupole_coupling_size_MHz": 0.198, "highest_NQR_line_MHz": 0.152}, "H12": {"Vzz_1e21_V_per_m2": 2.89, "asymmetry": 0.07, "isotope": "2H", "quadrupole_coupling_size_MHz": 0.199, "highest_NQR_line_MHz": 0.153}, "H13": {"Vzz_1e21_V_per_m2": 2.86, "asymmetry": 0.07, "isotope": "2H", "quadrupole_coupling_size_MHz": 0.198, "highest_NQR_line_MHz": 0.152}, "H14": {"Vzz_1e21_V_per_m2": 2.88, "asymmetry": 0.06, "isotope": "2H", "quadrupole_coupling_size_MHz": 0.199, "highest_NQR_line_MHz": 0.152}, "H15": {"Vzz_1e21_V_per_m2": 2.88, "asymmetry": 0.07, "isotope": "2H", "quadrupole_coupling_size_MHz": 0.199, "highest_NQR_line_MHz": 0.153}, "H16": {"Vzz_1e21_V_per_m2": 2.83, "asymmetry": 0.07, "isotope": "2H", "quadrupole_coupling_size_MHz": 0.196, "highest_NQR_line_MHz": 0.15}, "Si1": {"Vzz_1e21_V_per_m2": 3.56, "asymmetry": 0.16}, "Si2": {"Vzz_1e21_V_per_m2": -4.58, "asymmetry": 0.79}, "C1": {"Vzz_1e21_V_per_m2": 2.87, "asymmetry": 0.32}, "C2": {"Vzz_1e21_V_per_m2": 2.81, "asymmetry": 0.15}, "C3": {"Vzz_1e21_V_per_m2": 3.08, "asymmetry": 0.39}, "C4": {"Vzz_1e21_V_per_m2": 3.23, "asymmetry": 0.05}, "C5": {"Vzz_1e21_V_per_m2": 3.39, "asymmetry": 0.43}, "C6": {"Vzz_1e21_V_per_m2": 3.04, "asymmetry": 0.28}, "C7": {"Vzz_1e21_V_per_m2": 3.07, "asymmetry": 0.41}, "C8": {"Vzz_1e21_V_per_m2": 3.08, "asymmetry": 0.15}, "C9": {"Vzz_1e21_V_per_m2": 3.14, "asymmetry": 0.06}, "C10": {"Vzz_1e21_V_per_m2": 3.12, "asymmetry": 0.1}, "C11": {"Vzz_1e21_V_per_m2": 2.87, "asymmetry": 0.08}, "C12": {"Vzz_1e21_V_per_m2": 2.93, "asymmetry": 0.19}, "C13": {"Vzz_1e21_V_per_m2": -1.07, "asymmetry": 0.2}, "C14": {"Vzz_1e21_V_per_m2": 2.89, "asymmetry": 0.18}, "C15": {"Vzz_1e21_V_per_m2": 3.11, "asymmetry": 0.12}, "C16": {"Vzz_1e21_V_per_m2": 3.25, "asymmetry": 0.09}, "C17": {"Vzz_1e21_V_per_m2": 2.98, "asymmetry": 0.17}, "C18": {"Vzz_1e21_V_per_m2": 3.18, "asymmetry": 0.16}, "C19": {"Vzz_1e21_V_per_m2": 2.83, "asymmetry": 0.15}, "O1": {"Vzz_1e21_V_per_m2": 8.68, "asymmetry": 0.09, "Vzz_axis": "at 14° to its shortest bond (to Si)", "isotope": "17O", "quadrupole_coupling_size_MHz": 5.37, "highest_NQR_line_MHz": 1.61}, "O2": {"Vzz_1e21_V_per_m2": 8.37, "asymmetry": 0.13, "Vzz_axis": "at 17° to its shortest bond (to Si)", "isotope": "17O", "quadrupole_coupling_size_MHz": 5.18, "highest_NQR_line_MHz": 1.55}}}, "ground_state": {"method": "r²SCAN+rVV10", "program": "dft", "energy_above_hull_meV_per_atom": 150, "magnetic_order": "none"}, "notes_on_the_results": {"notes": ["By Löwdin's projections, O1's p orbital along the axis of Vzz holds 1.58 electrons, and the two across it 1.81 each on average; O2's p orbital along the axis of Vzz holds 1.58 electrons, and the two across it 1.81 each on average. These counts move charge from anions to cations, so they compare only between sites with like neighbours, and to about 0.03 electron. In our tests such counts followed large changes of a gradient, but not always those of about 10%."]}, "run_times": {"this_property": ["r²SCAN+rVV10 single point with electric field gradients (78 atoms, 60 k-points): 43 s on 16 vCPUs (Intel Xeon).", "r²SCAN+rVV10 single point (78 atoms, 60 k-points): 91 s on 16 vCPUs (Intel Xeon).", "Together these used 36 vCPU-minutes."]}}